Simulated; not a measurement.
{"title": "A matched pair for the selective deposition of Ru: Ru(EtCp)₂, with imidazole as the inhibitor, on Cu(111) and on SiOCH", "precursor": "Ru(EtCp)₂ [bis(ethylcyclopentadienyl)ruthenium]", "inhibitor": "imidazole", "series": ["Selective deposition: Ru(EtCp)₂ [bis(ethylcyclopentadienyl)ruthenium], after each inhibitor, on two surfaces. The first is bare Cu(111), and the second is methylated amorphous SiO₂ (a model of SiOCH), with 2.8 Si–CH₃ and 1.4 OH per nm²"], "method": "Plane-wave PAW DFT, on periodic slabs. Learned potentials quenched any glass and proposed the poses and paths, and r²SCAN+rVV10 refined the lowest, so it gives the structures, bond lengths and charges. The other functionals' energies are single points on those structures, with hybrids only where the slab has a gap. A lower pose or path may exist, and only a few sorts of first reaction were searched. On a layer those were up to three sorts at what is left of the surface, and one attack on the inhibitor.", "known_errors": "Such calculations failed our test of whether they predict a measured selectivity. A kinetic rule, which we fixed beforehand, turned their energies into a call of growth on one surface, on the other, or with no selectivity. It was right for 22 of 50 published cases (44%), where always saying “no selectivity” is right for 25. Of the 25 selective cases it got 6 and had 3 backwards, and it called 9 of the other 25 selective. Where all the functionals agreed it was right for 19 of 38. On 24 further cases it got 11, as does that same guess. This tests the slabs, the energies and that rule together, and says nothing of any one energy's accuracy. The simpler comparisons of rates that are given here weren't tested themselves, and neither they nor the methods' agreement should be read as a forecast of whether or where a film grows. Each surface is one small, ideal patch, which is taken to stay as it is. A rate is that of the most reactive site that was found, however scarce, so a face with few such sites can seem as reactive as one with many. Steps, grain boundaries, dirt, later reactions, the precursor's decomposition in the gas and the growth of nuclei are left out, so a ratio of first steps' rates isn't a film's selectivity. This method's transition states missed our check against measurements: r²SCAN+rVV10 put 18 of 19, mostly of small molecules on silicon and metals, lower against the gas than experiments do, and was off by 0.38 eV on average (76% of their mean size, or 3.7 decades in a rate at 250 °C), and rev-vdW-DF2 by 0.30 eV (59%). A second check judged r²SCAN+rVV10's mean errors by pass marks that we fixed beforehand. Its measurements are mostly of small molecules, and its desorptions mostly of weakly bound ones, near 200 K. The 55 free-energy barriers to desorption from metals were 22% off, mostly too high, which passes, but is no better than guessing one value for all (rev-vdW-DF2 was 30% off, mostly too low, and misses). Without Au and Ag r²SCAN+rVV10's error is 32%, which would miss. The 31 on bare oxides and graphite were 18% off, which passes (rev-vdW-DF2 was 29% off, and misses). The 20 prefactors of desorption were 1.5 decades off, mostly too high, which only just passes, but is no better than guessing one value for all. The 16 free-energy barriers to a first reaction on metals were 26% off, mostly too low, which misses (rev-vdW-DF2 was 26% off, mostly too low, and misses). The 14 free-energy barriers to a layer's decomposition on metals were 51% off, mostly too high, which misses, and is no better than guessing one value for all (rev-vdW-DF2 was 50% off, and misses). The worst was four times too high, in a perfect layer that left its fragments no free site, and 3 more layers gave no value. The 10 chances that a precursor reacts at a collision were 4.2 decades off, too high in 8, which misses, and is no better than guessing one value for all (rev-vdW-DF2 was 4.0 decades off, too high in 8, and misses). About half of those references are our estimates from the dose that saturates a face, whereas the calculation is for its best site. The 12 chances that H₂ or CH₄ reacts at a collision with a metal were 1.6 decades off, too high in 12, which passes (rev-vdW-DF2 was 1.0 decades off, too high in 10, and passes). The 43 full layers' densities were 27% off, which misses. On metals the outcome was right for 42 of 43 molecules that react on heating, and 18 of 27 that leave whole, which misses. Another 5 of its slowest cases hadn't ended. No rate was checked for a precursor of Mo, Ru or Hf, on a native oxide, or for any precursor on a layer. The SiOCH slab may not be in its lowest form. ", "definitions": "Energies are electronic ones, in eV, with no zero-point term. A binding energy, a top and a reaction energy count from the surface and the molecule apart, and are negative where they lie lower. A reaction's top is its highest saddle, or what stands in for one, and its products may lie higher still. Its barrier is that top above the whole molecule's bound state, as it's given. No barrier was searched between that state and the gas or a path's start, so the desorption barrier is taken as the binding's size. A reaction's values are those of the site where its path was followed, and its product may lie lower at another. A table of the fastest reaction's rates takes each method's own fastest at each temperature. But on a layer each reaction's way in from the gas was followed too, and gives the top where it's the harder step. A star marks what is bound to the surface, and ·H a molecule or ligand that has taken up a hydrogen.", "rates": {"about": "Rates are by transition-state theory, from each named method's energies on r²SCAN+rVV10's structures, with a value for each temperature. The spread is the range of the methods' logarithms. rev-vdW-DF2 and optB88-vdW are close kin, so their agreement shows little. Gases are ideal, with their translation, rigid rotation, symmetry number and spin. Calculated vibrations are r²SCAN+rVV10's harmonic ones, of the whole molecule and of the surface's light atoms that it engages. A small imaginary one counts as real, and any under 50 cm⁻¹ is raised to that. Estimated vibrations come from a rule of ours, which turns a gas's rigid motions into soft vibrations and is fitted to calculated ones, so their prefactors are only typical ones. On 919 calculated states, most of them outside that fit, it misses the free energy's thermal part by 12% on average (about 13-fold in a rate at 280 °C), and by far more with bulky ligands, so it's shifted to match a like calculated state where there is one. For a bulky precursor that is bonded or reacting on an insulator's layer, that shift instead comes from fits of ours to how tightly its structure is held, made on about 4,000 calculated states. With each face left out in turn, they miss those states' thermal part by 5% on average (about threefold in a rate at 250 °C). They're less sure in the most crowded states, and at a top that is no saddle. On a conductor's layer the same fits are used, and are less sure, since they were made on insulators. They're corrected there by half of their mean miss on the clean face, for that precursor or else for others. Every site is taken to cover 0.2 nm², to match the calculated one, to ignore its neighbours and to trap each molecule that strikes it while it's empty. Desorption follows from that by detailed balance. “At once” marks a constant over kT/h, about 10¹³ s⁻¹, where this theory fails and no spread is given. A reaction's rate is how fast an unreacted site is converted for good, if that were its only reaction. A product can fall back until its by-product leaves, or until a further step uses it up, which is assumed to take a second. Only the time that a site spends unreacted is counted, so a rate can exceed that step's. An H atom that splits off an arriving molecule on a metal is assumed not to return. The rate includes the wait for a molecule, so it can't exceed the collisions, and methods that all reach that limit may still differ on the barrier. Tunnelling, other conformers and a weakly bound molecule's free gliding are left out, so the spread isn't the whole error. These are single steps on an ideal face, and not rates of growth.", "celsius": [150, 250, 350], "pressures_Pa": {"precursor": 10, "inhibitor": 100}}, "surfaces": {"Cu(111)": {"is": "bare Cu(111)", "work_function_eV": {"r²SCAN+rVV10": 4.93}}, "SiOCH": {"is": "methylated amorphous SiO₂ (a model of SiOCH), with 2.8 Si–CH₃ and 1.4 OH per nm²", "note": "This is one patch of 1.5 nm² of one glass, whose sites differ from each other and from other patches'. It has strained small rings, and hollows about 5 Å deep. Its methyls are all on top, where a real low-k film also has them inside, and often pores.", "slab's_band_edges_from_the_vacuum_eV": {"r²SCAN+rVV10": {"highest_filled": -7.73, "lowest_empty": -1.43}, "HSE06-D3(BJ)": {"highest_filled": -8.57, "lowest_empty": -1.24}}}}, "precursor_on_the_clean_surfaces": {"Cu(111)": {"cell": "0.88 nm², 64 atoms before the gas, 4×4 k-points and 510 eV", "whole_molecule": {"held_by": "no bond or hydrogen bond, going by distances", "shortest_distances_Å": {"its H to the face's Cu": 2.29}, "bader_charge_of_the_bound_molecule_e": -0.06, "binding_energy_eV": {"r²SCAN+rVV10": -1.11, "rev-vdW-DF2": -0.88, "optB88-vdW": -1.16, "spread": "0.28 eV (25%)"}, "vibrations": "calculated", "desorption": {"log10_prefactor_per_second_at_250_C": 16.8, "log10_rate_constant_per_second": {"r²SCAN+rVV10": [4.1, 6.6, 8.2], "rev-vdW-DF2": [6.8, 8.8, 10.0], "optB88-vdW": [3.6, 6.1, 7.8], "spread": [3.2, 2.7, 2.2]}}}, "fastest_reaction_by_r²SCAN+rVV10_at_250_C": {"equation": "Ru(EtCp)₂ → C₁₄H₁₇Ru* + H*, by C–H scission", "doubts": ["Some of these results are doubtful; see the notes after them."], "sort": "scission of one of its C–H bonds", "lengths_at_its_top_Å": {"C–H, parting": 1.61}, "bader_charge_of_the_gas's_atoms_at_its_end_e": -0.65, "reaction_energy_eV": {"r²SCAN+rVV10": -1.02, "rev-vdW-DF2": -0.47, "optB88-vdW": -0.62, "spread": "0.55 eV (54%)"}, "vibrations": "calculated and estimated", "log10_prefactor_per_second_at_250_C": 12.4, "notes_on_the_results": {"doubts": ["By r²SCAN+rVV10 at 250 °C its H could return within a second, so its rate holds only if that H is carried off.", "On its path the molecule comes near its periodic image, so the values include that contact."]}}, "other_reactions": [{"equation": "Ru(EtCp)₂ → Ru(EtCp)* + EtCp*", "doubts": ["Its top is the highest structure on the lowest way through all that DFT's search calculated, and may be no true saddle.", "Some of these results are doubtful; see the notes after them."], "r²SCAN+rVV10": {"reaction_energy_eV": -0.8}, "notes_on_the_results": {"doubts": ["At 250 °C its product mostly falls back.", "On its path the molecule comes near its periodic image, so the values include that contact."]}}]}, "SiOCH": {"cell": "1.45 nm², 109 atoms before the gas, 1×1 k-points and 540 eV", "whole_molecule": {"held_by": "no bond or hydrogen bond, going by distances", "shortest_distances_Å": {"its C to the face's H": 2.1}, "bader_charge_of_the_bound_molecule_e": 0.03, "binding_energy_eV": {"r²SCAN+rVV10": -0.84, "rev-vdW-DF2": -0.77, "optB88-vdW": -1.1, "HSE06-D3(BJ)": -0.97, "ωB97M-V": -0.9, "spread": "0.33 eV (39%)"}, "vibrations": "calculated", "desorption": {"log10_prefactor_per_second_at_250_C": 17.3, "log10_rate_constant_per_second": {"r²SCAN+rVV10": [8.6, 10.3, 11.4], "rev-vdW-DF2": [9.3, 10.9, 11.9], "optB88-vdW": [5.5, 7.8, 9.3], "HSE06-D3(BJ)": [7.0, 9.0, 10.3], "ωB97M-V": [7.8, 9.6, 10.8], "spread": [3.8, 3.1, 2.6]}}}, "fastest_reaction_by_r²SCAN+rVV10_at_250_C": {"equation": "O–H* + Ru(EtCp)₂ → O–Ru(EtCp)* + EtCpH", "doubts": ["Some of these results are doubtful; see the notes after them."], "sort": "exchange of its EtCp with the face's O–H", "lengths_at_its_top_Å": {"O–H, parting": 1.24, "H–C, forming": 1.35, "Ru–O, forming": 2.17}, "reaction_energy_with_the_by_product_in_the_gas_eV": {"r²SCAN+rVV10": 1.98, "rev-vdW-DF2": 1.89, "optB88-vdW": 1.57, "HSE06-D3(BJ)": 1.96, "ωB97M-V": 2.02, "spread": "0.45 eV (23%)"}, "desorption_barrier_of_the_by_product_eV": {"r²SCAN+rVV10": 1.73, "rev-vdW-DF2": 1.62, "optB88-vdW": 1.71, "HSE06-D3(BJ)": 1.57, "ωB97M-V": 1.57, "spread": "0.16 eV (9%)"}, "vibrations": "calculated", "log10_prefactor_per_second_at_250_C": 12.2, "notes_on_the_results": {"doubts": ["A stretch of its way has no located saddle, and a higher one may lie there."]}}}}, "inhibitor_on_the_clean_surfaces": {"Cu(111)": {"cell": "0.88 nm², 64 atoms before the gas, 4×4 k-points and 510 eV", "whole_molecule": {"held_by": "1 bond between its N and the face's Cu", "shortest_distances_Å": {"its N to the face's Cu": 2.02}, "bader_charge_of_the_bound_molecule_e": 0.07, "binding_energy_eV": {"r²SCAN+rVV10": -1.03, "rev-vdW-DF2": -0.83, "optB88-vdW": -0.88, "spread": "0.20 eV (19%)"}, "vibrations": "calculated", "desorption": {"log10_prefactor_per_second_at_250_C": 16.5, "log10_rate_constant_per_second": {"r²SCAN+rVV10": [5.6, 7.7, 9.1], "rev-vdW-DF2": [8.1, 9.7, 10.8], "optB88-vdW": [7.4, 9.2, 10.4], "spread": [2.5, 2.0, 1.7]}}}, "fastest_reaction_by_r²SCAN+rVV10_at_250_C": {"equation": "imidazole → C₃H₃N₂* + H*, by C–H scission", "doubts": ["Some of these results are doubtful; see the notes after them."], "sort": "scission of one of its C–H bonds", "lengths_at_its_top_Å": {"C–H, parting": 1.51}, "bader_charge_of_the_gas's_atoms_at_its_end_e": -0.69, "vibrations": "calculated", "log10_prefactor_per_second_at_250_C": 12.5, "notes_on_the_results": {"doubts": ["By r²SCAN+rVV10 at 250 °C its H could return within a second, so its rate holds only if that H is carried off."]}}, "other_reactions": [{"equation": "imidazole → N₂C₃H₃* + H*, by N–H scission", "doubts": ["Some of these results are doubtful; see the notes after them."], "notes_on_the_results": {"doubts": ["Its reaction energy is that of a lower form of the product, to which no way was calculated."]}}]}, "SiOCH": {"cell": "1.45 nm², 109 atoms before the gas, 1×1 k-points and 540 eV", "whole_molecule": {"held_by": "1 hydrogen bond between its N and the face's H and 1 hydrogen bond between its H and the face's O", "shortest_distances_Å": {"its N to the face's H": 1.59, "its H to the face's O": 1.86}, "bader_charge_of_the_bound_molecule_e": 0.07, "binding_energy_eV": {"r²SCAN+rVV10": -1.08, "rev-vdW-DF2": -1.04, "optB88-vdW": -1.2, "HSE06-D3(BJ)": -1.13, "ωB97M-V": -1.06, "spread": "0.16 eV (15%)"}, "vibrations": "calculated", "desorption": {"log10_prefactor_per_second_at_250_C": 17.5, "log10_rate_constant_per_second": {"r²SCAN+rVV10": [5.8, 8.0, 9.5], "rev-vdW-DF2": [6.3, 8.4, 9.9], "optB88-vdW": [4.3, 6.8, 8.5], "HSE06-D3(BJ)": [5.1, 7.5, 9.1], "ωB97M-V": [6.0, 8.2, 9.7], "spread": [2.0, 1.6, 1.4]}}}, "fastest_reaction_by_r²SCAN+rVV10_at_250_C": {"equation": "OH* + imidazole → N₂C₃H₃* + H₂O", "sort": "condensation of its N–H with the face's O–H group", "lengths_at_its_top_Å": {"N–H, parting": 1.39, "Si–O, parting": 1.78, "H–O, forming": 1.13, "Si–N, forming": 2.07}, "reaction_energy_with_the_by_product_in_the_gas_eV": {"r²SCAN+rVV10": 0.43, "rev-vdW-DF2": 0.42, "optB88-vdW": 0.34, "HSE06-D3(BJ)": 0.35, "ωB97M-V": 0.37, "spread": "0.09 eV (21%)"}, "desorption_barrier_of_the_by_product_eV": {"r²SCAN+rVV10": 0.52, "rev-vdW-DF2": 0.5, "optB88-vdW": 0.55, "HSE06-D3(BJ)": 0.51, "ωB97M-V": 0.5, "spread": "0.05 eV (10%)"}, "vibrations": "calculated", "log10_prefactor_per_second_at_250_C": 12.9}, "other_reactions": [{"equation": "imidazole → N₂C₃H₃* + H*, by N–H scission, opening one of the face's Si–O bonds", "notes_on_the_results": {"doubts": ["At 250 °C its product mostly falls back.", "A path with a saddle 0.22 eV lower was passed over, for its poorer product or its other stages."]}}]}}, "inhibitor_layers": {"Cu(111)": {"form": "a layer of C₃H₃N₂ from imidazole, held by C–Cu and N–Cu bonds (imidazole → C₃H₃N₂* + ½ H₂)", "molecules_in_the_cell": 9, "molecules_per_nm2": 6.1, "height_Å": 4.9, "bonds_to_the_face": {"C–Cu": {"for_each_molecule": 1.8, "mean_Å": 2.06}, "N–Cu": {"for_each_molecule": 0.8, "mean_Å": 2.04}}, "share_of_the_face_hidden_from_above": 0.98, "widest_opening_from_above_Å": 0.5, "widest_opening_with_one_missing_Å": 2.4, "energy_of_adding_the_first_eV": {"r²SCAN+rVV10": -0.74, "rev-vdW-DF2": -0.48, "optB88-vdW": -0.5, "spread": "0.26 eV (35%)"}}, "SiOCH": {"no_layer": "No layer was built, since by r²SCAN+rVV10 the whole molecule leaves within a second even at 100 °C, and no reaction that was found would leave a lasting product within an hour at 1 kPa and up to 400 °C."}}, "precursor_on_a_full_layer": {"Cu(111)": {"cell": "1.48 nm², with 180 atoms in the slab and its layer, 2×2 k-points and a cutoff of 510 eV", "not_searched": ["The products of scission of one of its C–H bonds didn't keep their bonds as DFT relaxed them."], "whole_molecule": {"held_by": "no bond or hydrogen bond, going by distances", "shortest_distances_Å": {"its H to an inhibitor's C": 2.62}, "height_of_its_Ru_above_the_undisturbed_layer's_highest_heavy_atom_Å": 4.2, "bader_charge_of_the_bound_molecule_e": -0.01, "binding_energy_eV": {"r²SCAN+rVV10": -0.68, "rev-vdW-DF2": -0.59, "optB88-vdW": -0.84, "spread": "0.25 eV (37%)"}, "vibrations": "estimated", "desorption": {"log10_prefactor_per_second_at_250_C": 18.2, "log10_rate_constant_per_second": {"r²SCAN+rVV10": [11.4, 12.7, "at once"], "rev-vdW-DF2": [12.5, "at once", "at once"], "optB88-vdW": [9.5, 11.2, 12.3], "spread": [3.0, null, null]}}}}}, "precursor_on_a_layer_with_one_molecule_missing": {"Cu(111)": {"cell": "1.48 nm², with 172 atoms in the slab and its layer, 2×2 k-points and a cutoff of 510 eV", "whole_molecule": {"held_by": "no bond or hydrogen bond, going by distances", "shortest_distances_Å": {"its H to an inhibitor's C": 2.6}, "height_of_its_Ru_above_the_undisturbed_layer's_highest_heavy_atom_Å": 2.7, "bader_charge_of_the_bound_molecule_e": -0.01, "binding_energy_eV": {"r²SCAN+rVV10": -0.79, "rev-vdW-DF2": -0.61, "optB88-vdW": -0.87, "spread": "0.26 eV (33%)"}, "vibrations": "estimated", "desorption": {"log10_prefactor_per_second_at_250_C": 18.2, "log10_rate_constant_per_second": {"r²SCAN+rVV10": [10.2, 11.8, 12.8], "rev-vdW-DF2": [12.3, "at once", "at once"], "optB88-vdW": [9.2, 11.0, 12.1], "spread": [3.1, null, null]}}}, "fastest_reaction_by_r²SCAN+rVV10_at_250_C": {"equation": "Ru(EtCp)₂ → C₁₄H₁₇Ru* + H*, by C–H scission", "doubts": ["Some of these results are doubtful; see the notes after them."], "sort": "scission of one of its C–H bonds", "lengths_at_its_top_Å": {"C–H, parting": 1.83}, "reaction_energy_eV": {"r²SCAN+rVV10": 0.36, "rev-vdW-DF2": 0.79, "optB88-vdW": 0.56, "spread": "0.43 eV (119%)"}, "vibrations": "estimated", "log10_prefactor_per_second_at_250_C": 12.8, "notes_on_the_results": {"doubts": ["By r²SCAN+rVV10 at 250 °C its H could return within a second, so its rate holds only if that H is carried off."]}}, "other_reactions": [{"equation": "[C₃H₂N₂]H* + Ru(EtCp)₂ → [C₃H₂N₂]Ru(EtCp)* + EtCpH, where the inhibitor's group is in square brackets", "doubts": ["Its way in between the inhibitors wasn't followed all the way from the gas, and may have a higher point.", "Some of these results are doubtful; see the notes after them."], "r²SCAN+rVV10": {"reaction_energy_with_the_by_product_in_the_gas_eV": 1.4}, "notes_on_the_results": {"doubts": ["Its saddle wasn't followed down to the reactants and the products."]}}]}}, "comparison": {"about": "These are calculated steps on ideal slabs, and no forecast of whether or where a film grows, even where the methods agree. A rule that we built on such steps called 22 of 50 published cases of selective deposition rightly (44%), where always saying “no selectivity” gets 25. What follows comes from the same states as the rates above. The precursor's uptake is how often an empty site gains it for at least a second. Where the bound molecule stays that long, every collision is assumed to count, less any that a calculated saddle before that state turns back. Otherwise it's the collisions times the chance of its likeliest reaction that leaves its central atom there. It has a range where a product can fall back or carry that atom off, or where the whole molecule, if it ignored its neighbours, would fill most sites but leaves within a second, as the further step that uses that state up takes a second or no time. Where r²SCAN+rVV10 has a by-product leave within that second, its calculated exit is the further step, and gives no range. By our own criterion the inhibitor stays where a lone molecule takes the layer's form within 100 s at 100 Pa, and then can't return to the gas within a second. A form that loses an H to a metal, or an acidic one to a bare metallic nitride's N or a metal's adsorbed O (whose hop to the metal is assumed), stays instead unless it's over 0.2 eV uphill in free energy, with that H adsorbed or gone as H₂ at 0.1 Pa, and always where we lack the H's energy. The layer is then taken to be complete, unless heat removes one of its molecules, or takes one over the top of a scission on a metal (other than a β hydrogen's), within a second, which may only thin it, and the precursor then has no rate. Nor has it where a form that wouldn't last crosses such a top, or loses one of two fragments other than H, sooner than it returns to the gas. Otherwise, where no form stays the surface is taken to be clean, though a few molecules may still break there, and where only another form does, whose layer wasn't calculated, the precursor has no rate. A layer is full by our own cut-off on what a further molecule gains, and a missing molecule's site is as it was before the inhibitor came. Further bonds, cross-links and reactions of a molecule's leftover ligands are left out, and only a few sorts of loss were searched. A form that has given off a by-product is assumed not to return, though on a hydroxylated oxide it might, by taking a neighbouring OH's proton.", "the_inhibitor's_fate": {"Cu(111)": {"note": "These leave out its decomposition, which has no calculated rate.", "r²SCAN+rVV10": ["stays unless it decomposes", "stays unless it decomposes", "stays but may not fill its layer"], "rev-vdW-DF2": ["reacts too slowly to stay", "stays only if its by-product can't return", "doesn't stay"], "optB88-vdW": ["reacts too slowly to stay", "reacts too slowly to stay", "doesn't stay"]}, "SiOCH": {"r²SCAN+rVV10": ["reacts too slowly to stay", "reacts too slowly to stay", "reacts too slowly to stay"], "rev-vdW-DF2": ["reacts too slowly to stay", "reacts too slowly to stay", "reacts too slowly to stay"], "optB88-vdW": ["reacts too slowly to stay", "reacts too slowly to stay", "reacts too slowly to stay"], "HSE06-D3(BJ)": ["reacts too slowly to stay", "reacts too slowly to stay", "reacts too slowly to stay"], "ωB97M-V": ["reacts too slowly to stay", "reacts too slowly to stay", "reacts too slowly to stay"]}}, "log10_of_the_precursor's_uptake_on_Cu(111)_over_that_on_SiOCH": {"without the inhibitor": {"r²SCAN+rVV10": ["16.4 to 22.8", 15.8, 12.6], "rev-vdW-DF2": ["12.1 to 15.0", 11.2, 8.9], "optB88-vdW": ["9.4 to 18.1", 9.8, 7.6], "spread": [7.8, 6.0, 5.0]}}, "at_250_C": {"the inhibitor": "By r²SCAN+rVV10, on Cu(111) the inhibitor stays unless it decomposes, and on SiOCH it reacts too slowly to stay. On Cu(111) the layer's form lasts only if the H that it loses is carried off. On Cu(111) no rate is given for the layer's loss by heat or H₂. By optB88-vdW, on Cu(111) it reacts too slowly to stay.", "without the inhibitor": "By r²SCAN+rVV10, on Cu(111) the precursor is taken up by reacting (Ru(EtCp)₂ → C₁₄H₁₇Ru* + H*, by C–H scission), at about 10^1 s⁻¹. On Cu(111) that holds only if the H that it loses doesn't return. On SiOCH the precursor is taken up by reacting (O–H* + Ru(EtCp)₂ → O–Ru(EtCp)* + EtCpH), at under 10^-10 s⁻¹. On SiOCH part of that reaction's way has no calculated top, so the rate may be too high. Its calculated uptake is at least tenfold faster on Cu(111) by all 3 methods."}}}